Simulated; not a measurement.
{"material": "amorphous SiO₂/largely crystalline HfO₂ with an oxide layer of Lu", "family": "dipole layers between amorphous silica and largely crystalline hafnia", "design": {"dopant": "Lu", "codopant": null, "share": 50}, "added_cations_1e14_per_cm2": {"Lu": 7.26}, "method": "Learned potentials made this structure. NEP89 quenched the two films, and PET-MAD relaxed them, and then, with every mass set to 25 u, melted the middle of the stack at 5000 K, held it at 3200 K for 4.5 ps, cooled it to 1400 K in 9 ps and then to 100 K, and relaxed it. r²SCAN at 500 eV (PAW, Γ point, dipole correction) then relaxed it for up to 12 steps, towards 0.12 eV/Å. Atoms tagged 0 stayed where the potentials put them, and those tagged 2 moved as one body. The undoped stacks' and crystalline oxides' values were calculated beforehand in the DFT code, with the same PAW files. A threshold shift is the vacuum step of a blank, which is the same stack with a layer of HfO₂, less this stack's.", "check_against_measurements": "This method missed its check: for six elements, differences between mean shifts were 0.32 V off, where 0.25 was allowed and predicting no change gives 0.44. That supports a large change's direction, and not its size. The other quantities are unchecked. No measured shift was compared for Lu.", "limits": "There is no silicon channel, gate metal or fixed charge, and the layer was put at the interface by hand. The potentials have no explicit long-range electrostatics. PET-MAD's energies favour large dipoles more than r²SCAN's do, so it probably exaggerates differences between layers. The slab's free faces can set its gap. The melt's height is fixed by an assumed volume for each oxide, which the added thickness mostly repeats.", "note": "This is one small glass. Its step scatters from glass to glass by 0.6 to 1.2 V, depending on the layer, so only the mean of many is a prediction. A state's shares are as the DFT code divides it among the atoms, and another division would give other shares.", "zero_of_the_shifts": "The blank only adds HfO₂ to HfO₂, which should shift nothing, yet its vacuum step lies 0.26 ± 0.05 V from that of the stack with no layer, for an unknown cause. So the zero of these shifts is unsure by about that much, and those from the blank were mostly more negative than the measured ones. This layer's mean shift is negative from the blank and positive from the stack with no layer, so the calculation doesn't show which way it moves a threshold.", "threshold_shift_of_all_cells_V": {"mean": -0.252, "standard_error": 0.076, "cells": 128, "mean_from_the_stack_with_no_layer": 0.013}, "r2SCAN": {"vacuum_step_hafnia_less_silica_eV": -1.557, "slab_gap_eV": 4.186, "highest_filled_state_shares": {"O": 0.92, "Si": 0.01, "Hf": 0.03, "Lu": 0.04}, "lowest_empty_state_shares": {"O": 0.52, "Si": 0.02, "Hf": 0.3, "Lu": 0.16}, "threshold_shift_V": 0.218, "largest_force_left_eV_per_angstrom": 0.12, "dopants": {"Lu": {"effective_coordination_number": 5.12, "oxygen_bond_angstrom": 2.199, "share_of_its_oxygens_on_Si": 0.52, "share_of_its_oxygens_on_Hf": 0.64}}, "Si_O_Si_bridges": 38, "oxygens_on_one_Si": 20, "O_O_bonds": 0}, "structure_from_the_learned_potentials": {"cell_angstrom": [10.5, 10.5, 29.0], "elements": "O Si O O O O Si O O O Si O O O Si O O Si O Si O Si O O O Si O Si Si O Si Si O O O O Si O O O O O Si O O O O O Si Si Si Si O O O O O O O O Si O O Si Si Si O O Si O Si O Hf O O O Hf Hf Hf O O O Hf Hf O O O Hf Hf O O Hf O O O O Hf O O Hf Hf Hf O O O O O O Hf O Hf O O O O O Hf O Hf Hf O Hf O Hf O O O O O O Hf O Hf O O O O O Hf Hf O O O O O O O O Lu O Lu O Lu Lu O O O O Lu O O Lu Lu Lu", "tags": "10101111011001011011101010001011110111000010000100101010010000010110110022222221112212211212111112211222112221112121212121212121221122121211121111111111111111111111", "positions_angstrom": [[4.053, 7.534, 18.422], [9.276, 6.598, 8.756], [2.917, 0.061, 11.421], [2.996, 5.014, 5.039], [9.24, 0.215, 14.983], [8.331, 8.676, 12.144], [3.824, 7.344, 13.241], [0.806, 10.281, 13.024], [1.563, 6.036, 6.77], [8.91, 6.5, 10.374], [1.269, 3.265, 12.492], [9.256, 2.443, 7.324], [2.486, 1.594, 8.764], [1.753, 2.456, 19.494], [8.118, 1.306, 7.213], [7.623, 0.576, 11.171], [2.942, 4.747, 16.241], [5.619, 5.34, 8.31], [5.158, 0.928, 10.011], [4.184, 10.185, 10.378], [1.291, 7.758, 18.237], [3.418, 9.474, 7.293], [5.531, 1.72, 12.55], [8.483, 7.932, 8.238], [2.398, 2.985, 13.647], [4.455, 5.193, 5.742], [5.246, 6.572, 5.38], [1.819, 4.564, 6.106], [5.608, 7.978, 15.589], [4.248, 5.209, 7.4], [6.355, 3.039, 12.084], [1.24, 2.35, 9.562], [8.937, 6.344, 13.189], [0.144, 1.259, 10.023], [0.328, 7.123, 8.702], [6.759, 6.546, 11.788], [2.393, 10.022, 12.87], [5.358, 4.326, 12.212], [0.644, 3.569, 8.611], [4.739, 2.2, 7.456], [10.146, 8.079, 6.328], [4.772, 8.794, 6.717], [8.305, 7.079, 11.816], [6.522, 4.073, 7.791], [7.016, 1.912, 6.179], [3.622, 9.763, 8.896], [6.17, 6.789, 7.838], [6.753, 2.937, 10.518], [5.922, 2.996, 6.7], [5.887, 7.631, 6.464], [6.698, 1.381, 10.07], [8.675, 8.676, 6.812], [3.326, 6.163, 14.291], [8.685, 10.321, 6.861], [1.747, 3.116, 10.959], [0.257, 4.085, 6.003], [2.465, 3.141, 6.628], [4.155, 6.604, 11.868], [2.119, 8.528, 7.146], [7.323, 1.287, 8.627], [10.026, 3.853, 7.457], [3.101, 0.407, 6.56], [5.366, 3.873, 5.44], [5.436, 5.729, 11.414], [0.922, 7.451, 7.209], [7.969, 4.158, 16.829], [7.658, 3.178, 12.974], [9.201, 5.213, 7.857], [4.242, 5.305, 15.444], [5.315, 5.398, 9.857], [3.167, 1.871, 7.308], [7.318, 8.254, 5.974], [9.674, 2.413, 22.431], [8.32, 9.417, 23.892], [3.069, 5.913, 23.902], [8.319, 5.913, 23.893], [9.687, 5.912, 22.425], [7.018, 4.16, 23.531], [9.687, 9.414, 22.423], [9.297, 7.754, 18.031], [4.739, 9.094, 16.379], [1.586, 9.691, 19.724], [1.772, 7.663, 23.532], [7.024, 7.664, 23.523], [1.636, 5.638, 19.482], [8.261, 0.677, 21.941], [5.87, 2.415, 23.96], [7.678, 0.67, 16.11], [8.023, 7.69, 19.784], [3.011, 4.156, 21.95], [6.574, 0.558, 17.894], [1.765, 0.665, 23.539], [9.162, 4.454, 17.967], [9.15, 0.342, 17.956], [8.194, 5.172, 15.576], [9.492, 6.005, 20.12], [5.396, 5.953, 18.698], [0.617, 2.413, 23.961], [5.54, 4.161, 22.147], [8.077, 0.73, 19.673], [3.334, 0.059, 16.358], [4.435, 5.914, 22.429], [0.291, 4.161, 22.148], [5.879, 5.918, 23.951], [1.354, 10.492, 16.684], [0.248, 6.128, 16.044], [3.024, 7.665, 21.947], [5.539, 0.667, 22.147], [4.423, 2.415, 22.438], [4.11, 5.949, 20.36], [2.751, 0.81, 19.94], [6.619, 7.573, 18.329], [5.88, 9.412, 23.953], [9.331, 2.421, 20.317], [5.55, 7.665, 22.135], [5.166, 6.469, 16.168], [7.018, 0.666, 23.53], [4.204, 4.254, 18.426], [4.434, 9.415, 22.431], [0.097, 9.458, 18.397], [3.061, 2.416, 23.92], [2.72, 7.697, 19.799], [8.262, 4.154, 21.942], [8.141, 4.063, 19.842], [0.628, 5.917, 23.955], [7.016, 9.5, 20.05], [3.068, 9.416, 23.903], [6.929, 2.476, 19.609], [0.291, 0.668, 22.148], [3.01, 0.677, 21.952], [2.86, 4.069, 19.87], [4.219, 2.348, 20.296], [1.766, 4.16, 23.538], [8.311, 2.415, 23.91], [3.027, 0.281, 14.224], [0.302, 7.664, 22.138], [5.144, 4.134, 14.918], [8.274, 7.666, 21.938], [1.39, 4.807, 15.044], [0.068, 6.127, 18.307], [9.514, 9.369, 20.176], [0.627, 9.411, 23.954], [3.848, 0.448, 18.3], [0.179, 3.302, 15.338], [6.656, 4.401, 17.759], [7.89, 2.654, 16.244], [6.34, 0.402, 14.711], [5.134, 8.022, 13.989], [5.252, 2.381, 18.214], [6.915, 5.777, 20.059], [0.54, 1.141, 14.861], [2.66, 8.425, 13.077], [5.401, 9.324, 18.666], [4.386, 2.297, 14.214], [10.433, 2.31, 12.79], [4.056, 9.351, 20.36], [7.187, 8.245, 15.579], [0.735, 4.74, 13.028], [6.502, 9.972, 12.711], [5.078, 9.244, 11.343], [4.133, 1.821, 16.249], [9.158, 4.145, 13.81], [9.741, 0.508, 11.674], [8.91, 7.122, 15.213]]}, "structure_after_r2SCAN": {"cell_angstrom": [10.5, 10.5, 29.0], "elements": "O Si O O O O Si O O O Si O O O Si O O Si O Si O Si O O O Si O Si Si O Si Si O O O O Si O O O O O Si O O O O O Si Si Si Si O O O O O O O O Si O O Si Si Si O O Si O Si O Hf O O O Hf Hf Hf O O O Hf Hf O O O Hf Hf O O Hf O O O O Hf O O Hf Hf Hf O O O O O O Hf O Hf O O O O O Hf O Hf Hf O Hf O Hf O O O O O O Hf O Hf O O O O O Hf Hf O O O O O O O O Lu O Lu O Lu Lu O O O O Lu O O Lu Lu Lu", "tags": "10101111011001011011101010001011110111000010000100101010010000010110110022222221112212211212111112211222112221112121212121212121221122121211121111111111111111111111", "positions_angstrom": [[3.91, 7.342, 18.16], [9.276, 6.598, 8.756], [2.871, 0.027, 11.348], [2.996, 5.014, 5.039], [9.034, 0.129, 14.677], [8.322, 8.685, 12.032], [3.697, 7.258, 13.081], [0.729, 10.222, 12.89], [1.563, 6.036, 6.77], [8.888, 6.473, 10.358], [1.186, 3.171, 12.399], [9.256, 2.443, 7.324], [2.486, 1.594, 8.764], [1.614, 2.284, 19.171], [8.118, 1.306, 7.213], [7.558, 0.575, 11.128], [2.844, 4.735, 16.114], [5.619, 5.34, 8.31], [5.111, 0.96, 9.956], [4.172, 10.203, 10.348], [1.132, 7.569, 18.018], [3.418, 9.474, 7.293], [5.463, 1.714, 12.423], [8.483, 7.932, 8.238], [2.279, 2.88, 13.59], [4.455, 5.193, 5.742], [5.246, 6.572, 5.38], [1.819, 4.564, 6.106], [5.481, 7.888, 15.399], [4.248, 5.209, 7.4], [6.286, 3.05, 12.04], [1.21, 2.307, 9.514], [8.884, 6.348, 13.147], [0.095, 1.216, 9.904], [0.328, 7.123, 8.702], [6.708, 6.595, 11.754], [2.302, 9.926, 12.742], [5.337, 4.365, 12.206], [0.644, 3.569, 8.611], [4.739, 2.2, 7.456], [10.146, 8.079, 6.328], [4.772, 8.794, 6.717], [8.273, 7.08, 11.781], [6.522, 4.073, 7.791], [7.016, 1.912, 6.179], [3.622, 9.763, 8.896], [6.17, 6.789, 7.838], [6.715, 2.965, 10.479], [5.922, 2.996, 6.7], [5.887, 7.631, 6.464], [6.648, 1.408, 10.042], [8.675, 8.676, 6.812], [3.249, 6.029, 14.091], [8.685, 10.321, 6.861], [1.74, 3.029, 10.905], [0.257, 4.085, 6.003], [2.465, 3.141, 6.628], [4.076, 6.59, 11.691], [2.119, 8.528, 7.146], [7.323, 1.287, 8.627], [10.026, 3.853, 7.457], [3.101, 0.407, 6.56], [5.366, 3.873, 5.44], [5.409, 5.741, 11.373], [0.922, 7.451, 7.209], [7.856, 3.992, 16.626], [7.582, 3.128, 12.943], [9.201, 5.213, 7.857], [4.15, 5.194, 15.267], [5.325, 5.345, 9.841], [3.167, 1.871, 7.308], [7.318, 8.254, 5.974], [9.508, 2.22, 22.152], [8.153, 9.224, 23.613], [2.902, 5.72, 23.623], [8.152, 5.719, 23.614], [9.521, 5.719, 22.146], [6.851, 3.967, 23.252], [9.52, 9.221, 22.144], [9.146, 7.555, 17.648], [4.573, 8.959, 16.195], [1.416, 9.536, 19.441], [1.606, 7.469, 23.253], [6.858, 7.47, 23.244], [1.496, 5.431, 19.213], [8.094, 0.484, 21.662], [5.703, 2.222, 23.681], [7.526, 0.533, 15.909], [7.889, 7.508, 19.508], [2.844, 3.962, 21.672], [6.436, 0.398, 17.686], [1.598, 0.472, 23.26], [9.063, 4.247, 17.745], [8.986, 0.137, 17.676], [8.04, 5.074, 15.437], [9.35, 5.861, 19.847], [5.267, 5.775, 18.46], [0.45, 2.22, 23.682], [5.373, 3.968, 21.868], [7.92, 0.547, 19.415], [3.15, -0.092, 16.176], [4.268, 5.72, 22.15], [0.125, 3.967, 21.869], [5.713, 5.725, 23.672], [1.157, 10.294, 16.455], [0.138, 5.958, 15.861], [2.857, 7.472, 21.668], [5.372, 0.474, 21.868], [4.256, 2.221, 22.159], [3.956, 5.768, 20.091], [2.565, 0.638, 19.677], [6.493, 7.395, 18.059], [5.714, 9.218, 23.674], [9.176, 2.225, 20.031], [5.383, 7.472, 21.856], [5.112, 6.355, 15.946], [6.851, 0.473, 23.251], [4.098, 4.079, 18.188], [4.268, 9.222, 22.152], [-0.046, 9.271, 18.108], [2.894, 2.223, 23.641], [2.581, 7.508, 19.53], [8.095, 3.961, 21.664], [7.964, 3.866, 19.574], [0.461, 5.724, 23.676], [6.873, 9.307, 19.811], [2.902, 9.223, 23.624], [6.759, 2.28, 19.419], [0.124, 0.474, 21.869], [2.843, 0.484, 21.673], [2.722, 3.883, 19.593], [4.049, 2.163, 20.032], [1.6, 3.967, 23.259], [8.145, 2.222, 23.632], [2.953, 0.144, 14.086], [0.135, 7.471, 21.859], [5.021, 3.965, 14.835], [8.108, 7.472, 21.659], [1.322, 4.658, 14.89], [-0.058, 5.917, 18.059], [9.367, 9.147, 19.882], [0.46, 9.217, 23.675], [3.716, 0.246, 18.096], [0.046, 3.202, 15.2], [6.572, 4.204, 17.602], [7.783, 2.496, 16.046], [6.076, 0.403, 14.606], [4.998, 7.944, 13.821], [5.082, 2.186, 18.005], [6.77, 5.614, 19.827], [0.353, 1.058, 14.702], [2.51, 8.317, 12.922], [5.256, 9.144, 18.437], [4.296, 2.12, 14.112], [10.34, 2.234, 12.651], [3.886, 9.148, 20.101], [7.044, 8.265, 15.375], [0.668, 4.663, 12.89], [6.48, 9.933, 12.645], [5.066, 9.251, 11.288], [3.86, 1.703, 16.129], [9.091, 4.147, 13.673], [9.67, 0.405, 11.532], [8.776, 7.046, 15.26]]}, "run_times": ["melt and quench of 2 cells with the learned potential PET-MAD, 64 runs (164 atoms): 2,737 to 4,659 s each on 4 vCPUs (AMD EPYC, Intel Xeon).", "r²SCAN relaxation, 128 runs (164 atoms): 130 to 1,307 s each on 16 vCPUs (AMD EPYC, Intel Xeon).", "HSE06 single point, 4 runs (164 atoms): 473 to 563 s each on 16 vCPUs (AMD EPYC)."]}